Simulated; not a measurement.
{"series": "Ions by the loss of F from HfCp₃₋ₙFₙ, in the gas", "what_changes": "the number of Cp ligands that F replaces, n", "about": "These values are gathered from the members' own records, and the series may have further members that aren't given here. A pair of members is compared in the methods that have both. The methods disagree on it if two put it in opposite orders, each by more than any stated margin, and it's otherwise too close to tell if one is within that margin. Signs are counted likewise. A percentage is null where the mean size is within the margin. Agreement between methods doesn't show that they're right.", "quantities": [{"quantity": "the threshold at 0 K of dissociative attachment, with the electron on what is lost, in eV", "methods_and_checks": ["A threshold is the least energy that an electron has to bring for the parts at rest, with no barrier or resonance calculated, and a negative one means that the step gives out energy. Single points in PySCF, in a triple-zeta basis with diffuse functions (quadruple zeta for CCSD(T)), on ωB97X-D3(BJ) structures, with a shared spin–orbit shift and, unless the value is vertical, zero-point energy. A member may never have been made. Each ion has the lowest form that any start reached. Other isomers weren't searched for, and may lie lower. Thresholds of attachment aren't checked against measurements."], "members": [{"member": "e⁻ + HfCp2F → HfCp2 + F⁻", "note": "The singlet of HfCp2 lies too close to its triplet to be sure of its spin.", "ωB97M-V": 3.55, "PBE0-D3(BJ)": 3.43, "r²SCAN-D4": 3.55, "B2GP-PLYP-D3(BJ)": 3.49}, {"member": "e⁻ + HfCpF2 → HfCpF + F⁻", "note": "In ωB97M-V, HfCpF is a mixture of spins (⟨S²⟩ is 0.41, against 0.00 for a pure singlet), and no energy is corrected for that.", "ωB97M-V": 3.35, "PBE0-D3(BJ)": 3.46, "r²SCAN-D4": 3.62, "B2GP-PLYP-D3(BJ)": 3.44, "CCSD(T)": 3.43}, {"member": "e⁻ + HfF3 → HfF2 + F⁻", "ωB97M-V": 3.24, "PBE0-D3(BJ)": 3.53, "r²SCAN-D4": 3.67, "B2GP-PLYP-D3(BJ)": 3.34, "CCSD(T)": 3.2}], "agreement": {"margin": 0.05, "all methods": {"on_each_member's_sign": {"agree": 3, "disagree": 0}, "on_each_pair's_order": {"agree": 0, "disagree": 3}}, "PBE0-D3(BJ) against ωB97M-V": {"on_each_member's_sign": {"agree": 3, "disagree": 0}, "on_each_pair's_order": {"agree": 0, "disagree": 2, "too_close_to_tell": 1}, "mean_difference": 0.0933, "mean_absolute_difference_as_percent_of_the_mean_size": 5.1, "mean_absolute_difference_in_changes_between_members_as_percent_of_their_mean_size": 132.3}, "r²SCAN-D4 against ωB97M-V": {"on_each_member's_sign": {"agree": 3, "disagree": 0}, "on_each_pair's_order": {"agree": 0, "disagree": 2, "too_close_to_tell": 1}, "mean_difference": 0.233, "mean_absolute_difference_as_percent_of_the_mean_size": 6.9, "mean_absolute_difference_in_changes_between_members_as_percent_of_their_mean_size": 138.7}, "B2GP-PLYP-D3(BJ) against ωB97M-V": {"on_each_member's_sign": {"agree": 3, "disagree": 0}, "on_each_pair's_order": {"agree": 2, "disagree": 0, "too_close_to_tell": 1}, "mean_difference": 0.0433, "mean_absolute_difference_as_percent_of_the_mean_size": 2.5, "mean_absolute_difference_in_changes_between_members_as_percent_of_their_mean_size": 51.6}, "CCSD(T) against ωB97M-V": {"on_each_member's_sign": {"agree": 2, "disagree": 0}, "on_each_pair's_order": {"agree": 1, "disagree": 0}, "mean_difference": 0.02, "mean_absolute_difference_as_percent_of_the_mean_size": 1.8, "mean_absolute_difference_in_changes_between_members_as_percent_of_their_mean_size": 109.1}}}, {"quantity": "the threshold at 0 K of dissociative ionisation, in eV", "methods_and_checks": ["A threshold is the least energy that an electron has to bring for the parts at rest, with no barrier or resonance calculated, and a negative one means that the step gives out energy. Single points in PySCF, in a triple-zeta basis with diffuse functions (quadruple zeta for CCSD(T)), on ωB97X-D3(BJ) structures, with a shared spin–orbit shift and, unless the value is vertical, zero-point energy. A member may never have been made. Each ion has the lowest form that any start reached. Other isomers weren't searched for, and may lie lower. The check that follows covers only the members that are marked as within it. On 16 measured thresholds of dissociative ionisation (of halomethanes, three hydrides and three carbonyls), ωB97M-V is off by a mean of 0.25 eV (2.1%), which passes the limit of 3% that was set beforehand, as do its trends."], "members": [{"member": "e⁻ + HfCp2F → HfCp2⁺ + F + 2 e⁻", "ωB97M-V": 12.11, "PBE0-D3(BJ)": 11.96, "r²SCAN-D4": 12.23, "B2GP-PLYP-D3(BJ)": 12.14}, {"member": "e⁻ + HfCpF2 → HfCpF⁺ + F + 2 e⁻", "ωB97M-V": 13.22, "PBE0-D3(BJ)": 13.08, "r²SCAN-D4": 13.31, "B2GP-PLYP-D3(BJ)": 13.23, "CCSD(T)": 13.3}, {"member": "e⁻ + HfF3 → HfF2⁺ + F + 2 e⁻", "ωB97M-V": 14.35, "PBE0-D3(BJ)": 14.27, "r²SCAN-D4": 14.44, "B2GP-PLYP-D3(BJ)": 14.38, "CCSD(T)": 14.41}], "agreement": {"margin": 0.05, "all methods": {"on_each_member's_sign": {"agree": 3, "disagree": 0}, "on_each_pair's_order": {"agree": 3, "disagree": 0}}, "PBE0-D3(BJ) against ωB97M-V": {"on_each_member's_sign": {"agree": 3, "disagree": 0}, "on_each_pair's_order": {"agree": 3, "disagree": 0}, "mean_difference": -0.123, "mean_absolute_difference_as_percent_of_the_mean_size": 0.9, "mean_absolute_difference_in_changes_between_members_as_percent_of_their_mean_size": 3.1}, "r²SCAN-D4 against ωB97M-V": {"on_each_member's_sign": {"agree": 3, "disagree": 0}, "on_each_pair's_order": {"agree": 3, "disagree": 0}, "mean_difference": 0.1, "mean_absolute_difference_as_percent_of_the_mean_size": 0.8, "mean_absolute_difference_in_changes_between_members_as_percent_of_their_mean_size": 1.3}, "B2GP-PLYP-D3(BJ) against ωB97M-V": {"on_each_member's_sign": {"agree": 3, "disagree": 0}, "on_each_pair's_order": {"agree": 3, "disagree": 0}, "mean_difference": 0.0233, "mean_absolute_difference_as_percent_of_the_mean_size": 0.2, "mean_absolute_difference_in_changes_between_members_as_percent_of_their_mean_size": 0.9}, "CCSD(T) against ωB97M-V": {"on_each_member's_sign": {"agree": 2, "disagree": 0}, "on_each_pair's_order": {"agree": 1, "disagree": 0}, "mean_difference": 0.07, "mean_absolute_difference_as_percent_of_the_mean_size": 0.5, "mean_absolute_difference_in_changes_between_members_as_percent_of_their_mean_size": 1.8}}}, {"quantity": "the threshold at 0 K of dissociative attachment, with the electron on what remains, in eV", "methods_and_checks": ["A threshold is the least energy that an electron has to bring for the parts at rest, with no barrier or resonance calculated, and a negative one means that the step gives out energy. Single points in PySCF, in a triple-zeta basis with diffuse functions (quadruple zeta for CCSD(T)), on ωB97X-D3(BJ) structures, with a shared spin–orbit shift and, unless the value is vertical, zero-point energy. A member may never have been made. Each ion has the lowest form that any start reached. Other isomers weren't searched for, and may lie lower. Thresholds of attachment aren't checked against measurements."], "members": [{"member": "e⁻ + HfCp2F → HfCp2⁻ + F", "ωB97M-V": 6.79, "PBE0-D3(BJ)": 6.35, "r²SCAN-D4": 6.46, "B2GP-PLYP-D3(BJ)": 6.65}, {"member": "e⁻ + HfCpF2 → HfCpF⁻ + F", "ωB97M-V": 6.16, "PBE0-D3(BJ)": 6.12, "r²SCAN-D4": 6.38, "B2GP-PLYP-D3(BJ)": 6.17, "CCSD(T)": 6.06}, {"member": "e⁻ + HfF3 → HfF2⁻ + F", "ωB97M-V": 5.78, "PBE0-D3(BJ)": 5.84, "r²SCAN-D4": 6.1, "B2GP-PLYP-D3(BJ)": 5.86, "CCSD(T)": 5.78}], "agreement": {"margin": 0.05, "all methods": {"on_each_member's_sign": {"agree": 3, "disagree": 0}, "on_each_pair's_order": {"agree": 3, "disagree": 0}}, "PBE0-D3(BJ) against ωB97M-V": {"on_each_member's_sign": {"agree": 3, "disagree": 0}, "on_each_pair's_order": {"agree": 3, "disagree": 0}, "mean_difference": -0.14, "mean_absolute_difference_as_percent_of_the_mean_size": 2.9, "mean_absolute_difference_in_changes_between_members_as_percent_of_their_mean_size": 49.5}, "r²SCAN-D4 against ωB97M-V": {"on_each_member's_sign": {"agree": 3, "disagree": 0}, "on_each_pair's_order": {"agree": 3, "disagree": 0}, "mean_difference": 0.07, "mean_absolute_difference_as_percent_of_the_mean_size": 4.6, "mean_absolute_difference_in_changes_between_members_as_percent_of_their_mean_size": 64.4}, "B2GP-PLYP-D3(BJ) against ωB97M-V": {"on_each_member's_sign": {"agree": 3, "disagree": 0}, "on_each_pair's_order": {"agree": 3, "disagree": 0}, "mean_difference": -0.0167, "mean_absolute_difference_as_percent_of_the_mean_size": 1.2, "mean_absolute_difference_in_changes_between_members_as_percent_of_their_mean_size": 21.8}, "CCSD(T) against ωB97M-V": {"on_each_member's_sign": {"agree": 2, "disagree": 0}, "on_each_pair's_order": {"agree": 1, "disagree": 0}, "mean_difference": -0.05, "mean_absolute_difference_as_percent_of_the_mean_size": 0.8, "mean_absolute_difference_in_changes_between_members_as_percent_of_their_mean_size": 26.3}}}]}